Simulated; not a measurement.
{"formula": "Tl3AsS4", "space_group": "Pnma", "property": "relaxed structure and ground state", "method": {"name": "SCAN", "program": "VASP 6.6.1", "in_general": "The crystal is relaxed with density functional theory in VASP, a plane-wave PAW code, using SCAN, a meta-GGA functional, with spin. DFT starts from a learned potential's guess (PET-MAD or PET-OMat) where that lies near the starting structure, and from the starting structure too where the guess goes far. A few collinear magnetic orders are tried wherever a moment survives, and the relaxation keeps the starting symmetry unless such an order lowers it. All this is at 0 K, for perfectly ordered crystals, without zero-point energy, spin–orbit coupling, a Hubbard U or long-range dispersion forces. VASP gives the energies, forces and stresses, and our own optimiser moves the atoms and the cell, with the stress corrected for the finite cutoff.", "caveats": ["Spin–orbit coupling, which is left out, may narrow this gap. In our tests on 202 insulators with thallium, pooled over methods from PBE and r²SCAN to hybrids and G₀W₀, it took 0.15 eV off the gap in the median, and up to 1.0."]}, "values": {"volume_Å3_per_atom": 28.17, "density_g_per_cm3": 6.01, "formation_energy_eV_per_atom": -0.36, "band_gap_eV": 1.87, "least_direct_gap_eV": 1.93, "magnetic_order": "none"}, "structure": {"cell": {"a": 9.008, "b": 10.914, "c": 9.169}, "sites": [["Tl", "4c", 0.106, 0.25, 0.1093], ["Tl", "8d", 0.0674, 0.552, 0.3049], ["As", "4c", 0.2197, 0.25, 0.5266], ["S", "4c", 0.1928, 0.25, 0.7644], ["S", "4c", 0.4987, 0.25, 0.068], ["S", "8d", 0.1566, 0.5873, 0.9654]], "relaxed_in": "SCAN", "starting_structure": "a measured one from the Crystallography Open Database", "before_relaxation": {"space_group": "Pnma", "cell": {"a": 8.894, "b": 10.855, "c": 9.079}, "sites": [["Tl", "4c", 0.1163, 0.25, 0.1094], ["Tl", "8d", 0.0612, 0.5494, 0.3042], ["As", "4c", 0.2193, 0.25, 0.5256], ["S", "4c", 0.194, 0.25, 0.7662], ["S", "4c", 0.496, 0.25, 0.068], ["S", "8d", 0.1557, 0.5869, 0.9646]]}}, "measured": ["Measured at an unlisted temperature: a = 8.894 Å, b = 10.855 Å and c = 9.079 Å (Wilson et al., American Mineralogist 78, 1096, 1993; COD 9001566). The relaxed volume is 2.8% larger. In the measured cell, the relaxed fractional coordinates put every atom within 0.10 Å of its measured place."], "notes_on_the_results": {"notes": ["Relaxed Tl₃AsS₄: space group Pnma, 32 atoms in the primitive cell, 28.17 Å³ per atom, 6.01 g/cm³", "Neighbours: Tl1 has 5 S at 3.04 to 3.56 Å and 2 Tl at 3.77 Å [2 more S at 3.94 Å]. Tl2 has 7 S at 3.08 to 3.55 Å and 1 Tl at 3.77 Å. As has 4 S (3 at 2.17 and 1 at 2.19 Å) [AsS₄ tetrahedron]. S1 has 1 As at 2.19 Å and 5 Tl (2 at 3.08, 2 at 3.25 and 1 at 3.26 Å). S2 has 1 As at 2.17 Å and 6 Tl at 3.11 to 3.56 Å. S3 has 1 As at 2.17 Å and 4 Tl at 3.04 to 3.54 Å. The shortest Tl–As distance is 3.70 Å.", "Formation energy: −0.360 eV per atom, from hcp Tl (space group P6_3/mmc), grey As (space group R-3m) and orthorhombic S₈ (space group Fddd).", "Magnetism: no moments survive from a start with parallel spins.", "Band gap (SCAN): 1.87 eV, indirect, from the zone-boundary point k = (0, 0, 0.5) to a point near k = (0.17, 0, 0). The least direct gap is 1.93 eV, at a point near k = (0, 0, 0.17). Spin–orbit coupling, which is left out, may narrow this gap. In our tests on 202 insulators with thallium, pooled over methods from PBE and r²SCAN to hybrids and G₀W₀, it took 0.15 eV off the gap in the median, and up to 1.0. Here k is in the reciprocal axes of the conventional cell."]}, "run_times": {"this_calculation": ["The learned potential PET-MAD, first guess at the structure, which DFT may not use (32 atoms): 12 s on 4 vCPUs (Intel Xeon).", "VASP, SCAN single point (32 atoms, 8 k-points, spin-polarised, light settings): 9.8 min on 16 vCPUs (AMD EPYC).", "The learned potential PET-OMat, finite-difference Hessian to precondition DFT's relaxation, 2 runs (32 atoms): 10 to 12 s each on 4 vCPUs.", "VASP, SCAN relaxation, 2 runs (32 atoms): 22 min (8 k-points, 5 steps) and 33 min (36 k-points, 3 steps) on 16 vCPUs (Intel Xeon).", "VASP, SCAN single point with band energies (32 atoms, 3×3×3 k-mesh, bands at 80 k-points): 51 min on 16 vCPUs (AMD EPYC).", "Together these used 31 vCPU-hours."]}}